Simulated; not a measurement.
{"formula": "MnNi4Ga", "space_group": "C2/m", "property": "Bader charges", "method": {"name": "r²SCAN, with Bader's analysis of the density", "program": "our DFT code", "known_error": "In our tests on over 100 crystals, our DFT code's and VASP's mean charges of an element differed by 0.01 e in the median, and by about 0.3 e at most, in perchlorates, where our DFT code's match a calculation with all the electrons."}, "notes": ["A Bader charge is not an oxidation state: in a salt it's usually smaller, and in an alloy it also counts how the atoms share the space.", "Our own script averages the atoms' charges, and gives any maximum of the density on a bond between two like atoms of a non-metal or metalloid to those atoms.", "Electrons between the atoms, as in an electride, count as an atom's unless the density has a maximum there.", "The remaining notes are on the crystal's structure and ground state.", "r²SCAN can give a metal moments that are too large, or that the real one lacks, and can choose the wrong order."], "values": {"mean_charges_e": {"Mn": 0.64, "Ni": -0.24, "Ga": 0.3}, "mean_basin_volumes_Å3": {"Mn": 10.3, "Ni": 11.6, "Ga": 11.6}}, "structure": {"cell": {"a": 4.283, "b": 7.699, "c": 4.287, "beta": 105.47}, "sites": [["Mn", "2a", 0, 0, 0], ["Ni", "4g", 0, 0.3328, 0], ["Ni", "4h", 0, 0.1675, 0.5], ["Ga", "2d", 0, 0.5, 0.5]], "relaxed_in": "r²SCAN", "starting_structure": "a calculated one from the Alexandria database"}, "ground_state": {"method": "r²SCAN", "program": "our DFT code", "energy_above_hull_meV_per_atom": 79, "magnetic_order": "antiferromagnetic"}, "run_times": {"this_property": ["Our DFT code, r²SCAN single point with Bader charges (12 atoms, 672 k-points, spin-polarised): 2.0 min on 16 vCPUs (Intel Xeon)."]}}